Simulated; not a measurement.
{"series": "F, at the dangling bond that H182 leaves in a stack of Si₃N₄ on the polar faces of Al₀.₂₅Ga₀.₇₅N, and in stacks of the same bonding, by the channel's share of Al", "what_changes": "the channel's share of Al", "about": "These values are gathered from the members' own records, and the series may have further members that aren't given here. A pair of members is compared in the methods that have both. The methods disagree on it if two put it in opposite orders, each by more than any stated margin, and it's otherwise too close to tell if one is within that margin. Signs are counted likewise. A percentage is null where the mean size is within the margin. Agreement between methods doesn't show that they're right.", "quantities": [{"quantity": "the binding energy against the free atoms or radicals, in eV, with the Fermi level at mid-gap in the material that each member names", "methods_and_checks": [{"for": ["0%: a dangling bond on N, backed by two Si, with GaN"], "about": "Plane-wave PAW DFT, with waves that fade out about a cutoff of 510 eV and end at 561, the one k-point (¼, ¼, ¼) and 0.01 eV of Gaussian smearing. The meta-GGA r²SCAN and the screened hybrid HSE06 each relaxed all the atoms, at a fixed lattice. The learned potential PET-MAD proposed the forms. Each defect is in its lowest held charge, and a group such as OH is whole unless a note says otherwise. A layer's band edges are calculated apart, in the same functional on a k-mesh, and lined up by the potential at its inner atoms. They are the bulk material's, and lack a thin layer's confinement, though a monolayer's are those of the lone sheet. A crystal's have r²SCAN's shift from spin–orbit coupling, which nothing else has, and a glass's lie in the tails of its bands. Against 10 measured activation energies of H₂'s reaction with dangling bonds and of the H's loss, with zero-point terms, HSE06 was 0.35 eV off on average (16% of their size). That missed our marks, but beat predicting no change between like cases. The others' mean misses were: HISS 0.36 eV (17%), r²SCAN 0.39 eV (18%). At the Si and Ge of a channel, its barriers counted from H₂ in the gas were on average 0.33 eV too low (21%), and its energies to free an H atom 0.48 eV too high (18%). Some of the measured barriers count from H₂ dissolved in the oxide, which could move that first error by 0.1 eV (6%) either way. Those are all in Si, SiGe, SiC or SiO₂, and no other material's, passivant's or step's energy was checked. r²SCAN's anharmonic X–H stretches were on average 2.6% from 12 measured ones, some of them on free surfaces. That failed our check, as it did no better between like cases than predicting no change. Against 10 measured levels of dangling bonds at Si and SiC under SiO₂, HSE06 was 0.58 eV off on average (28% of the gap). That failed our check, as it did no better between like cases than predicting no change. On Si its +1/0 levels were on average 0.31 eV too low (28%), and its 0/−1 levels 0.13 eV too high (12%). On SiC those of a C adatom over a second-layer C, which may not be the measured centre, were 2.01 eV too high (62%). On the hollow site, which was tried afterwards, its +1/0 level was 0.43 eV too low (13%), and its 0/−1 level 0.92 eV too high (28%). Against 46 measured levels of main-group defects in bulk crystals, placed in the middle of such stacks' channels, HSE06 gave a value for 43, and was 0.13 eV off on average (7% of the gap). That missed our marks, but beat predicting no change between like cases. Against 24 measured levels of transition metals placed likewise, HSE06 was 0.18 eV off on average (13% of the gap). That passed our check. Against 9 measured levels in insulators, which are less surely assigned, HSE06 gave a value for 7, and was 0.54 eV off on average (8% of the insulator's calculated gap), mostly too low. That missed our marks, but beat predicting no change between like cases. Against 36 measured valence offsets at insulators, HSE06 was 0.73 eV off on average (36% of their size), mostly too low. That missed our marks, but beat predicting no change between like cases. HSE06's isotropic hyperfine couplings were a median of 22% from 9 measured ones. That missed our marks, but beat predicting no change between like cases. For Si₃N₄ on the polar faces of GaN, the HSE06 barrier for holes from amorphous Si₃N₄ into GaN, at its (0001) face, is 0.10 eV (23%) over the median of 4 laboratories' measurements, which span 1.6 eV. For Si₃N₄ on the polar faces of GaN, the HSE06 barrier for holes from GaN into amorphous Si₃N₄, at its (000-1) face, is 0.51 eV (11% of the latter layer's calculated gap) under the median of 2 laboratories' measurements. At the nitride's K centre (a dangling bond on Si with three N behind it), HSE06 had the neutral's spin on that Si, as measured, at 6 of 6 sites, and the measured negative U at 2 of 6 sites (with no value at 1). The mean of its two levels was 1.22 eV too low (27% of the gap). This is no independent check. "}, {"for": ["25%: a dangling bond on N, backed by two Si, with Al₀.₂₅Ga₀.₇₅N"], "about": "Plane-wave PAW DFT, with waves that fade out about a cutoff of 510 eV and end at 561, the one k-point (¼, ¼, ¼) and 0.01 eV of Gaussian smearing. The meta-GGA r²SCAN and the screened hybrid HSE06 each relaxed all the atoms, at a fixed lattice. The learned potential PET-MAD proposed the forms. Each defect is in its lowest held charge, and a group such as OH is whole unless a note says otherwise. A layer's band edges are calculated apart, in the same functional on a k-mesh, and lined up by the potential at its inner atoms. They are the bulk material's, and lack a thin layer's confinement, though a monolayer's are those of the lone sheet. A crystal's have r²SCAN's shift from spin–orbit coupling, which nothing else has, and a glass's lie in the tails of its bands. Against 10 measured activation energies of H₂'s reaction with dangling bonds and of the H's loss, with zero-point terms, HSE06 was 0.35 eV off on average (16% of their size). That missed our marks, but beat predicting no change between like cases. The others' mean misses were: HISS 0.36 eV (17%), r²SCAN 0.39 eV (18%). At the Si and Ge of a channel, its barriers counted from H₂ in the gas were on average 0.33 eV too low (21%), and its energies to free an H atom 0.48 eV too high (18%). Some of the measured barriers count from H₂ dissolved in the oxide, which could move that first error by 0.1 eV (6%) either way. Those are all in Si, SiGe, SiC or SiO₂, and no other material's, passivant's or step's energy was checked. r²SCAN's anharmonic X–H stretches were on average 2.6% from 12 measured ones, some of them on free surfaces. That failed our check, as it did no better between like cases than predicting no change. Against 10 measured levels of dangling bonds at Si and SiC under SiO₂, HSE06 was 0.58 eV off on average (28% of the gap). That failed our check, as it did no better between like cases than predicting no change. On Si its +1/0 levels were on average 0.31 eV too low (28%), and its 0/−1 levels 0.13 eV too high (12%). On SiC those of a C adatom over a second-layer C, which may not be the measured centre, were 2.01 eV too high (62%). On the hollow site, which was tried afterwards, its +1/0 level was 0.43 eV too low (13%), and its 0/−1 level 0.92 eV too high (28%). Against 46 measured levels of main-group defects in bulk crystals, placed in the middle of such stacks' channels, HSE06 gave a value for 43, and was 0.13 eV off on average (7% of the gap). That missed our marks, but beat predicting no change between like cases. Against 24 measured levels of transition metals placed likewise, HSE06 was 0.18 eV off on average (13% of the gap). That passed our check. Against 9 measured levels in insulators, which are less surely assigned, HSE06 gave a value for 7, and was 0.54 eV off on average (8% of the insulator's calculated gap), mostly too low. That missed our marks, but beat predicting no change between like cases. Against 36 measured valence offsets at insulators, HSE06 was 0.73 eV off on average (36% of their size), mostly too low. That missed our marks, but beat predicting no change between like cases. HSE06's isotropic hyperfine couplings were a median of 22% from 9 measured ones. That missed our marks, but beat predicting no change between like cases. For Si₃N₄ on the polar faces of Al₀.₂₅Ga₀.₇₅N, the HSE06 barrier for holes from Al₀.₂₅Ga₀.₇₅N into amorphous Si₃N₄, at its (0001) face, is 0.83 eV (19% of the latter layer's calculated gap) under one laboratory's measurement. For Si₃N₄ on the polar faces of Al₀.₂₅Ga₀.₇₅N, the HSE06 barrier for electrons from Al₀.₂₅Ga₀.₇₅N into amorphous Si₃N₄, at its (0001) face, is 0.70 eV (94%) over one laboratory's measurement. At the nitride's K centre (a dangling bond on Si with three N behind it), HSE06 had the neutral's spin on that Si, as measured, at 6 of 6 sites, and the measured negative U at 2 of 6 sites (with no value at 1). The mean of its two levels was 1.22 eV too low (27% of the gap). This is no independent check. "}], "members": [{"member": "0%: a dangling bond on N, backed by two Si, with GaN", "note": "At mid-gap HSE06 has the charge 0 when bare, and −1 with the passivant. The stack was built round an H atom at this site, so a larger passivant may have less room than one that was there as the insulator grew. In HSE06's charge −1 the passivant has left the defect's own atoms, and bonds to Si205. In HSE06's charge −2 the passivant has left the defect's own atoms, and bonds to Si205. With the passivant: In HSE06's charge −1 and −2 every held start rebonded, so that the defect left the site at which it was made, or spread into the glass. A level to a charge that stayed includes that rearrangement, which needn't be undone when the carrier returns. With the passivant: In r²SCAN charge 0 lies 2.55 eV lower, by its relaxation alone, once the defect has moved to a site nearby, which isn't counted here.", "HSE06": 2.86, "HISS": 2.99, "r²SCAN": 3.29}, {"member": "25%: a dangling bond on N, backed by two Si, with Al₀.₂₅Ga₀.₇₅N", "note": "At mid-gap HSE06 has the charge 0 when bare, and −1 with the passivant. The stack was built round an H atom at this site, so a larger passivant may have less room than one that was there as the insulator grew. In HSE06's charge −1 the passivant has left the defect's own atoms, and bonds to Si205. In HSE06's charge −2 the passivant has left the defect's own atoms, and bonds to Si205. With the passivant: In HSE06's charge −1 and −2 every held start rebonded, so that the defect left the site at which it was made, or spread into the glass. A level to a charge that stayed includes that rearrangement, which needn't be undone when the carrier returns. With the passivant: In r²SCAN charge 0 lies 1.23 eV lower, by its relaxation alone, once the defect has moved to a site nearby, which isn't counted here.", "HSE06": 3.03, "HISS": 3.15, "r²SCAN": 3.48}], "agreement": {"margin": 0.05, "all methods": {"on_each_member's_sign": {"agree": 2, "disagree": 0}, "on_each_pair's_order": {"agree": 1, "disagree": 0}}, "HISS against HSE06": {"on_each_member's_sign": {"agree": 2, "disagree": 0}, "on_each_pair's_order": {"agree": 1, "disagree": 0}, "mean_difference": 0.125, "mean_absolute_difference_as_percent_of_the_mean_size": 4.2, "mean_absolute_difference_in_changes_between_members_as_percent_of_their_mean_size": 5.9}, "r²SCAN against HSE06": {"on_each_member's_sign": {"agree": 2, "disagree": 0}, "on_each_pair's_order": {"agree": 1, "disagree": 0}, "mean_difference": 0.44, "mean_absolute_difference_as_percent_of_the_mean_size": 14.9, "mean_absolute_difference_in_changes_between_members_as_percent_of_their_mean_size": 11.8}}}, {"quantity": "the energy that passivation takes up, in eV, with atoms exchanged with their elements and the Fermi level at mid-gap in the material that each member names", "methods_and_checks": [{"for": ["0%: a dangling bond on N, backed by two Si, with GaN"], "about": "Plane-wave PAW DFT, with waves that fade out about a cutoff of 510 eV and end at 561, the one k-point (¼, ¼, ¼) and 0.01 eV of Gaussian smearing. The meta-GGA r²SCAN and the screened hybrid HSE06 each relaxed all the atoms, at a fixed lattice. The learned potential PET-MAD proposed the forms. Each defect is in its lowest held charge, and a group such as OH is whole unless a note says otherwise. A layer's band edges are calculated apart, in the same functional on a k-mesh, and lined up by the potential at its inner atoms. They are the bulk material's, and lack a thin layer's confinement, though a monolayer's are those of the lone sheet. A crystal's have r²SCAN's shift from spin–orbit coupling, which nothing else has, and a glass's lie in the tails of its bands. Against 10 measured activation energies of H₂'s reaction with dangling bonds and of the H's loss, with zero-point terms, HSE06 was 0.35 eV off on average (16% of their size). That missed our marks, but beat predicting no change between like cases. The others' mean misses were: HISS 0.36 eV (17%), r²SCAN 0.39 eV (18%). At the Si and Ge of a channel, its barriers counted from H₂ in the gas were on average 0.33 eV too low (21%), and its energies to free an H atom 0.48 eV too high (18%). Some of the measured barriers count from H₂ dissolved in the oxide, which could move that first error by 0.1 eV (6%) either way. Those are all in Si, SiGe, SiC or SiO₂, and no other material's, passivant's or step's energy was checked. r²SCAN's anharmonic X–H stretches were on average 2.6% from 12 measured ones, some of them on free surfaces. That failed our check, as it did no better between like cases than predicting no change. Against 10 measured levels of dangling bonds at Si and SiC under SiO₂, HSE06 was 0.58 eV off on average (28% of the gap). That failed our check, as it did no better between like cases than predicting no change. On Si its +1/0 levels were on average 0.31 eV too low (28%), and its 0/−1 levels 0.13 eV too high (12%). On SiC those of a C adatom over a second-layer C, which may not be the measured centre, were 2.01 eV too high (62%). On the hollow site, which was tried afterwards, its +1/0 level was 0.43 eV too low (13%), and its 0/−1 level 0.92 eV too high (28%). Against 46 measured levels of main-group defects in bulk crystals, placed in the middle of such stacks' channels, HSE06 gave a value for 43, and was 0.13 eV off on average (7% of the gap). That missed our marks, but beat predicting no change between like cases. Against 24 measured levels of transition metals placed likewise, HSE06 was 0.18 eV off on average (13% of the gap). That passed our check. Against 9 measured levels in insulators, which are less surely assigned, HSE06 gave a value for 7, and was 0.54 eV off on average (8% of the insulator's calculated gap), mostly too low. That missed our marks, but beat predicting no change between like cases. Against 36 measured valence offsets at insulators, HSE06 was 0.73 eV off on average (36% of their size), mostly too low. That missed our marks, but beat predicting no change between like cases. HSE06's isotropic hyperfine couplings were a median of 22% from 9 measured ones. That missed our marks, but beat predicting no change between like cases. For Si₃N₄ on the polar faces of GaN, the HSE06 barrier for holes from amorphous Si₃N₄ into GaN, at its (0001) face, is 0.10 eV (23%) over the median of 4 laboratories' measurements, which span 1.6 eV. For Si₃N₄ on the polar faces of GaN, the HSE06 barrier for holes from GaN into amorphous Si₃N₄, at its (000-1) face, is 0.51 eV (11% of the latter layer's calculated gap) under the median of 2 laboratories' measurements. At the nitride's K centre (a dangling bond on Si with three N behind it), HSE06 had the neutral's spin on that Si, as measured, at 6 of 6 sites, and the measured negative U at 2 of 6 sites (with no value at 1). The mean of its two levels was 1.22 eV too low (27% of the gap). This is no independent check. "}, {"for": ["25%: a dangling bond on N, backed by two Si, with Al₀.₂₅Ga₀.₇₅N"], "about": "Plane-wave PAW DFT, with waves that fade out about a cutoff of 510 eV and end at 561, the one k-point (¼, ¼, ¼) and 0.01 eV of Gaussian smearing. The meta-GGA r²SCAN and the screened hybrid HSE06 each relaxed all the atoms, at a fixed lattice. The learned potential PET-MAD proposed the forms. Each defect is in its lowest held charge, and a group such as OH is whole unless a note says otherwise. A layer's band edges are calculated apart, in the same functional on a k-mesh, and lined up by the potential at its inner atoms. They are the bulk material's, and lack a thin layer's confinement, though a monolayer's are those of the lone sheet. A crystal's have r²SCAN's shift from spin–orbit coupling, which nothing else has, and a glass's lie in the tails of its bands. Against 10 measured activation energies of H₂'s reaction with dangling bonds and of the H's loss, with zero-point terms, HSE06 was 0.35 eV off on average (16% of their size). That missed our marks, but beat predicting no change between like cases. The others' mean misses were: HISS 0.36 eV (17%), r²SCAN 0.39 eV (18%). At the Si and Ge of a channel, its barriers counted from H₂ in the gas were on average 0.33 eV too low (21%), and its energies to free an H atom 0.48 eV too high (18%). Some of the measured barriers count from H₂ dissolved in the oxide, which could move that first error by 0.1 eV (6%) either way. Those are all in Si, SiGe, SiC or SiO₂, and no other material's, passivant's or step's energy was checked. r²SCAN's anharmonic X–H stretches were on average 2.6% from 12 measured ones, some of them on free surfaces. That failed our check, as it did no better between like cases than predicting no change. Against 10 measured levels of dangling bonds at Si and SiC under SiO₂, HSE06 was 0.58 eV off on average (28% of the gap). That failed our check, as it did no better between like cases than predicting no change. On Si its +1/0 levels were on average 0.31 eV too low (28%), and its 0/−1 levels 0.13 eV too high (12%). On SiC those of a C adatom over a second-layer C, which may not be the measured centre, were 2.01 eV too high (62%). On the hollow site, which was tried afterwards, its +1/0 level was 0.43 eV too low (13%), and its 0/−1 level 0.92 eV too high (28%). Against 46 measured levels of main-group defects in bulk crystals, placed in the middle of such stacks' channels, HSE06 gave a value for 43, and was 0.13 eV off on average (7% of the gap). That missed our marks, but beat predicting no change between like cases. Against 24 measured levels of transition metals placed likewise, HSE06 was 0.18 eV off on average (13% of the gap). That passed our check. Against 9 measured levels in insulators, which are less surely assigned, HSE06 gave a value for 7, and was 0.54 eV off on average (8% of the insulator's calculated gap), mostly too low. That missed our marks, but beat predicting no change between like cases. Against 36 measured valence offsets at insulators, HSE06 was 0.73 eV off on average (36% of their size), mostly too low. That missed our marks, but beat predicting no change between like cases. HSE06's isotropic hyperfine couplings were a median of 22% from 9 measured ones. That missed our marks, but beat predicting no change between like cases. For Si₃N₄ on the polar faces of Al₀.₂₅Ga₀.₇₅N, the HSE06 barrier for holes from Al₀.₂₅Ga₀.₇₅N into amorphous Si₃N₄, at its (0001) face, is 0.83 eV (19% of the latter layer's calculated gap) under one laboratory's measurement. For Si₃N₄ on the polar faces of Al₀.₂₅Ga₀.₇₅N, the HSE06 barrier for electrons from Al₀.₂₅Ga₀.₇₅N into amorphous Si₃N₄, at its (0001) face, is 0.70 eV (94%) over one laboratory's measurement. At the nitride's K centre (a dangling bond on Si with three N behind it), HSE06 had the neutral's spin on that Si, as measured, at 6 of 6 sites, and the measured negative U at 2 of 6 sites (with no value at 1). The mean of its two levels was 1.22 eV too low (27% of the gap). This is no independent check. "}], "members": [{"member": "0%: a dangling bond on N, backed by two Si, with GaN", "note": "At mid-gap HSE06 has the charge 0 when bare, and −1 with the passivant. The stack was built round an H atom at this site, so a larger passivant may have less room than one that was there as the insulator grew. In HSE06's charge −1 the passivant has left the defect's own atoms, and bonds to Si205. In HSE06's charge −2 the passivant has left the defect's own atoms, and bonds to Si205. With the passivant: In HSE06's charge −1 and −2 every held start rebonded, so that the defect left the site at which it was made, or spread into the glass. A level to a charge that stayed includes that rearrangement, which needn't be undone when the carrier returns. With the passivant: In r²SCAN charge 0 lies 2.55 eV lower, by its relaxation alone, once the defect has moved to a site nearby, which isn't counted here.", "HSE06": -2.08, "HISS": -2.34, "r²SCAN": -2.44}, {"member": "25%: a dangling bond on N, backed by two Si, with Al₀.₂₅Ga₀.₇₅N", "note": "At mid-gap HSE06 has the charge 0 when bare, and −1 with the passivant. The stack was built round an H atom at this site, so a larger passivant may have less room than one that was there as the insulator grew. In HSE06's charge −1 the passivant has left the defect's own atoms, and bonds to Si205. In HSE06's charge −2 the passivant has left the defect's own atoms, and bonds to Si205. With the passivant: In HSE06's charge −1 and −2 every held start rebonded, so that the defect left the site at which it was made, or spread into the glass. A level to a charge that stayed includes that rearrangement, which needn't be undone when the carrier returns. With the passivant: In r²SCAN charge 0 lies 1.23 eV lower, by its relaxation alone, once the defect has moved to a site nearby, which isn't counted here.", "HSE06": -2.26, "HISS": -2.5, "r²SCAN": -2.62}], "agreement": {"margin": 0.05, "all methods": {"on_each_member's_sign": {"agree": 2, "disagree": 0}, "on_each_pair's_order": {"agree": 1, "disagree": 0}}, "HISS against HSE06": {"on_each_member's_sign": {"agree": 2, "disagree": 0}, "on_each_pair's_order": {"agree": 1, "disagree": 0}, "mean_difference": -0.25, "mean_absolute_difference_as_percent_of_the_mean_size": 11.5, "mean_absolute_difference_in_changes_between_members_as_percent_of_their_mean_size": 11.1}, "r²SCAN against HSE06": {"on_each_member's_sign": {"agree": 2, "disagree": 0}, "on_each_pair's_order": {"agree": 1, "disagree": 0}, "mean_difference": -0.36, "mean_absolute_difference_as_percent_of_the_mean_size": 16.6, "mean_absolute_difference_in_changes_between_members_as_percent_of_their_mean_size": 0.0}}}, {"quantity": "the level 0/−1 with the passivant, in eV over the valence edge of the material that each member names", "methods_and_checks": [{"for": ["0%: a dangling bond on N, backed by two Si, with GaN"], "about": "Plane-wave PAW DFT, with waves that fade out about a cutoff of 510 eV and end at 561, the one k-point (¼, ¼, ¼) and 0.01 eV of Gaussian smearing. The meta-GGA r²SCAN and the screened hybrid HSE06 each relaxed all the atoms, at a fixed lattice. The learned potential PET-MAD proposed the forms. Each defect is in its lowest held charge, and a group such as OH is whole unless a note says otherwise. A layer's band edges are calculated apart, in the same functional on a k-mesh, and lined up by the potential at its inner atoms. They are the bulk material's, and lack a thin layer's confinement, though a monolayer's are those of the lone sheet. A crystal's have r²SCAN's shift from spin–orbit coupling, which nothing else has, and a glass's lie in the tails of its bands. Against 10 measured activation energies of H₂'s reaction with dangling bonds and of the H's loss, with zero-point terms, HSE06 was 0.35 eV off on average (16% of their size). That missed our marks, but beat predicting no change between like cases. The others' mean misses were: HISS 0.36 eV (17%), r²SCAN 0.39 eV (18%). At the Si and Ge of a channel, its barriers counted from H₂ in the gas were on average 0.33 eV too low (21%), and its energies to free an H atom 0.48 eV too high (18%). Some of the measured barriers count from H₂ dissolved in the oxide, which could move that first error by 0.1 eV (6%) either way. Those are all in Si, SiGe, SiC or SiO₂, and no other material's, passivant's or step's energy was checked. r²SCAN's anharmonic X–H stretches were on average 2.6% from 12 measured ones, some of them on free surfaces. That failed our check, as it did no better between like cases than predicting no change. Against 10 measured levels of dangling bonds at Si and SiC under SiO₂, HSE06 was 0.58 eV off on average (28% of the gap). That failed our check, as it did no better between like cases than predicting no change. On Si its +1/0 levels were on average 0.31 eV too low (28%), and its 0/−1 levels 0.13 eV too high (12%). On SiC those of a C adatom over a second-layer C, which may not be the measured centre, were 2.01 eV too high (62%). On the hollow site, which was tried afterwards, its +1/0 level was 0.43 eV too low (13%), and its 0/−1 level 0.92 eV too high (28%). Against 46 measured levels of main-group defects in bulk crystals, placed in the middle of such stacks' channels, HSE06 gave a value for 43, and was 0.13 eV off on average (7% of the gap). That missed our marks, but beat predicting no change between like cases. Against 24 measured levels of transition metals placed likewise, HSE06 was 0.18 eV off on average (13% of the gap). That passed our check. Against 9 measured levels in insulators, which are less surely assigned, HSE06 gave a value for 7, and was 0.54 eV off on average (8% of the insulator's calculated gap), mostly too low. That missed our marks, but beat predicting no change between like cases. Against 36 measured valence offsets at insulators, HSE06 was 0.73 eV off on average (36% of their size), mostly too low. That missed our marks, but beat predicting no change between like cases. HSE06's isotropic hyperfine couplings were a median of 22% from 9 measured ones. That missed our marks, but beat predicting no change between like cases. For Si₃N₄ on the polar faces of GaN, the HSE06 barrier for holes from amorphous Si₃N₄ into GaN, at its (0001) face, is 0.10 eV (23%) over the median of 4 laboratories' measurements, which span 1.6 eV. For Si₃N₄ on the polar faces of GaN, the HSE06 barrier for holes from GaN into amorphous Si₃N₄, at its (000-1) face, is 0.51 eV (11% of the latter layer's calculated gap) under the median of 2 laboratories' measurements. At the nitride's K centre (a dangling bond on Si with three N behind it), HSE06 had the neutral's spin on that Si, as measured, at 6 of 6 sites, and the measured negative U at 2 of 6 sites (with no value at 1). The mean of its two levels was 1.22 eV too low (27% of the gap). This is no independent check. "}, {"for": ["25%: a dangling bond on N, backed by two Si, with Al₀.₂₅Ga₀.₇₅N"], "about": "Plane-wave PAW DFT, with waves that fade out about a cutoff of 510 eV and end at 561, the one k-point (¼, ¼, ¼) and 0.01 eV of Gaussian smearing. The meta-GGA r²SCAN and the screened hybrid HSE06 each relaxed all the atoms, at a fixed lattice. The learned potential PET-MAD proposed the forms. Each defect is in its lowest held charge, and a group such as OH is whole unless a note says otherwise. A layer's band edges are calculated apart, in the same functional on a k-mesh, and lined up by the potential at its inner atoms. They are the bulk material's, and lack a thin layer's confinement, though a monolayer's are those of the lone sheet. A crystal's have r²SCAN's shift from spin–orbit coupling, which nothing else has, and a glass's lie in the tails of its bands. Against 10 measured activation energies of H₂'s reaction with dangling bonds and of the H's loss, with zero-point terms, HSE06 was 0.35 eV off on average (16% of their size). That missed our marks, but beat predicting no change between like cases. The others' mean misses were: HISS 0.36 eV (17%), r²SCAN 0.39 eV (18%). At the Si and Ge of a channel, its barriers counted from H₂ in the gas were on average 0.33 eV too low (21%), and its energies to free an H atom 0.48 eV too high (18%). Some of the measured barriers count from H₂ dissolved in the oxide, which could move that first error by 0.1 eV (6%) either way. Those are all in Si, SiGe, SiC or SiO₂, and no other material's, passivant's or step's energy was checked. r²SCAN's anharmonic X–H stretches were on average 2.6% from 12 measured ones, some of them on free surfaces. That failed our check, as it did no better between like cases than predicting no change. Against 10 measured levels of dangling bonds at Si and SiC under SiO₂, HSE06 was 0.58 eV off on average (28% of the gap). That failed our check, as it did no better between like cases than predicting no change. On Si its +1/0 levels were on average 0.31 eV too low (28%), and its 0/−1 levels 0.13 eV too high (12%). On SiC those of a C adatom over a second-layer C, which may not be the measured centre, were 2.01 eV too high (62%). On the hollow site, which was tried afterwards, its +1/0 level was 0.43 eV too low (13%), and its 0/−1 level 0.92 eV too high (28%). Against 46 measured levels of main-group defects in bulk crystals, placed in the middle of such stacks' channels, HSE06 gave a value for 43, and was 0.13 eV off on average (7% of the gap). That missed our marks, but beat predicting no change between like cases. Against 24 measured levels of transition metals placed likewise, HSE06 was 0.18 eV off on average (13% of the gap). That passed our check. Against 9 measured levels in insulators, which are less surely assigned, HSE06 gave a value for 7, and was 0.54 eV off on average (8% of the insulator's calculated gap), mostly too low. That missed our marks, but beat predicting no change between like cases. Against 36 measured valence offsets at insulators, HSE06 was 0.73 eV off on average (36% of their size), mostly too low. That missed our marks, but beat predicting no change between like cases. HSE06's isotropic hyperfine couplings were a median of 22% from 9 measured ones. That missed our marks, but beat predicting no change between like cases. For Si₃N₄ on the polar faces of Al₀.₂₅Ga₀.₇₅N, the HSE06 barrier for holes from Al₀.₂₅Ga₀.₇₅N into amorphous Si₃N₄, at its (0001) face, is 0.83 eV (19% of the latter layer's calculated gap) under one laboratory's measurement. For Si₃N₄ on the polar faces of Al₀.₂₅Ga₀.₇₅N, the HSE06 barrier for electrons from Al₀.₂₅Ga₀.₇₅N into amorphous Si₃N₄, at its (0001) face, is 0.70 eV (94%) over one laboratory's measurement. At the nitride's K centre (a dangling bond on Si with three N behind it), HSE06 had the neutral's spin on that Si, as measured, at 6 of 6 sites, and the measured negative U at 2 of 6 sites (with no value at 1). The mean of its two levels was 1.22 eV too low (27% of the gap). This is no independent check. "}], "members": [{"member": "0%: a dangling bond on N, backed by two Si, with GaN", "note": "The stack was built round an H atom at this site, so a larger passivant may have less room than one that was there as the insulator grew. In HSE06's charge −1 the passivant has left the defect's own atoms, and bonds to Si205. In HSE06's charge −2 the passivant has left the defect's own atoms, and bonds to Si205. With the passivant: In HSE06's charge −1 and −2 every held start rebonded, so that the defect left the site at which it was made, or spread into the glass. A level to a charge that stayed includes that rearrangement, which needn't be undone when the carrier returns. With the passivant: In r²SCAN charge 0 lies 2.55 eV lower, by its relaxation alone, once the defect has moved to a site nearby, which isn't counted here.", "HSE06": 0.57, "HISS": 0.92, "TASK": -0.35, "r²SCAN": -0.24}, {"member": "25%: a dangling bond on N, backed by two Si, with Al₀.₂₅Ga₀.₇₅N", "note": "The stack was built round an H atom at this site, so a larger passivant may have less room than one that was there as the insulator grew. In HSE06's charge −1 the passivant has left the defect's own atoms, and bonds to Si205. In HSE06's charge −2 the passivant has left the defect's own atoms, and bonds to Si205. With the passivant: In HSE06's charge −1 and −2 every held start rebonded, so that the defect left the site at which it was made, or spread into the glass. A level to a charge that stayed includes that rearrangement, which needn't be undone when the carrier returns. With the passivant: In r²SCAN charge 0 lies 1.23 eV lower, by its relaxation alone, once the defect has moved to a site nearby, which isn't counted here.", "HSE06": 0.64, "HISS": 1.02, "TASK": -0.25, "r²SCAN": -0.16}], "agreement": {"margin": 0.05, "HISS against HSE06": {"on_each_member's_sign": {"agree": 2, "disagree": 0}, "on_each_pair's_order": {"agree": 1, "disagree": 0}, "mean_difference": 0.365, "mean_absolute_difference_as_percent_of_the_mean_size": 60.3, "mean_absolute_difference_in_changes_between_members_as_percent_of_their_mean_size": 42.9}, "TASK against HSE06": {"on_each_member's_sign": {"agree": 0, "disagree": 2}, "on_each_pair's_order": {"agree": 1, "disagree": 0}, "mean_difference": -0.905, "mean_absolute_difference_as_percent_of_the_mean_size": 149.6, "mean_absolute_difference_in_changes_between_members_as_percent_of_their_mean_size": 42.9}, "r²SCAN against HSE06": {"on_each_member's_sign": {"agree": 0, "disagree": 2}, "on_each_pair's_order": {"agree": 1, "disagree": 0}, "mean_difference": -0.805, "mean_absolute_difference_as_percent_of_the_mean_size": 133.1, "mean_absolute_difference_in_changes_between_members_as_percent_of_their_mean_size": 14.3}}}, {"quantity": "the level −1/−2 with the passivant, in eV over the valence edge of the material that each member names", "methods_and_checks": [{"for": ["0%: a dangling bond on N, backed by two Si, with GaN"], "about": "Plane-wave PAW DFT, with waves that fade out about a cutoff of 510 eV and end at 561, the one k-point (¼, ¼, ¼) and 0.01 eV of Gaussian smearing. The meta-GGA r²SCAN and the screened hybrid HSE06 each relaxed all the atoms, at a fixed lattice. The learned potential PET-MAD proposed the forms. Each defect is in its lowest held charge, and a group such as OH is whole unless a note says otherwise. A layer's band edges are calculated apart, in the same functional on a k-mesh, and lined up by the potential at its inner atoms. They are the bulk material's, and lack a thin layer's confinement, though a monolayer's are those of the lone sheet. A crystal's have r²SCAN's shift from spin–orbit coupling, which nothing else has, and a glass's lie in the tails of its bands. Against 10 measured activation energies of H₂'s reaction with dangling bonds and of the H's loss, with zero-point terms, HSE06 was 0.35 eV off on average (16% of their size). That missed our marks, but beat predicting no change between like cases. The others' mean misses were: HISS 0.36 eV (17%), r²SCAN 0.39 eV (18%). At the Si and Ge of a channel, its barriers counted from H₂ in the gas were on average 0.33 eV too low (21%), and its energies to free an H atom 0.48 eV too high (18%). Some of the measured barriers count from H₂ dissolved in the oxide, which could move that first error by 0.1 eV (6%) either way. Those are all in Si, SiGe, SiC or SiO₂, and no other material's, passivant's or step's energy was checked. r²SCAN's anharmonic X–H stretches were on average 2.6% from 12 measured ones, some of them on free surfaces. That failed our check, as it did no better between like cases than predicting no change. Against 10 measured levels of dangling bonds at Si and SiC under SiO₂, HSE06 was 0.58 eV off on average (28% of the gap). That failed our check, as it did no better between like cases than predicting no change. On Si its +1/0 levels were on average 0.31 eV too low (28%), and its 0/−1 levels 0.13 eV too high (12%). On SiC those of a C adatom over a second-layer C, which may not be the measured centre, were 2.01 eV too high (62%). On the hollow site, which was tried afterwards, its +1/0 level was 0.43 eV too low (13%), and its 0/−1 level 0.92 eV too high (28%). Against 46 measured levels of main-group defects in bulk crystals, placed in the middle of such stacks' channels, HSE06 gave a value for 43, and was 0.13 eV off on average (7% of the gap). That missed our marks, but beat predicting no change between like cases. Against 24 measured levels of transition metals placed likewise, HSE06 was 0.18 eV off on average (13% of the gap). That passed our check. Against 9 measured levels in insulators, which are less surely assigned, HSE06 gave a value for 7, and was 0.54 eV off on average (8% of the insulator's calculated gap), mostly too low. That missed our marks, but beat predicting no change between like cases. Against 36 measured valence offsets at insulators, HSE06 was 0.73 eV off on average (36% of their size), mostly too low. That missed our marks, but beat predicting no change between like cases. HSE06's isotropic hyperfine couplings were a median of 22% from 9 measured ones. That missed our marks, but beat predicting no change between like cases. For Si₃N₄ on the polar faces of GaN, the HSE06 barrier for holes from amorphous Si₃N₄ into GaN, at its (0001) face, is 0.10 eV (23%) over the median of 4 laboratories' measurements, which span 1.6 eV. For Si₃N₄ on the polar faces of GaN, the HSE06 barrier for holes from GaN into amorphous Si₃N₄, at its (000-1) face, is 0.51 eV (11% of the latter layer's calculated gap) under the median of 2 laboratories' measurements. At the nitride's K centre (a dangling bond on Si with three N behind it), HSE06 had the neutral's spin on that Si, as measured, at 6 of 6 sites, and the measured negative U at 2 of 6 sites (with no value at 1). The mean of its two levels was 1.22 eV too low (27% of the gap). This is no independent check. "}, {"for": ["25%: a dangling bond on N, backed by two Si, with Al₀.₂₅Ga₀.₇₅N"], "about": "Plane-wave PAW DFT, with waves that fade out about a cutoff of 510 eV and end at 561, the one k-point (¼, ¼, ¼) and 0.01 eV of Gaussian smearing. The meta-GGA r²SCAN and the screened hybrid HSE06 each relaxed all the atoms, at a fixed lattice. The learned potential PET-MAD proposed the forms. Each defect is in its lowest held charge, and a group such as OH is whole unless a note says otherwise. A layer's band edges are calculated apart, in the same functional on a k-mesh, and lined up by the potential at its inner atoms. They are the bulk material's, and lack a thin layer's confinement, though a monolayer's are those of the lone sheet. A crystal's have r²SCAN's shift from spin–orbit coupling, which nothing else has, and a glass's lie in the tails of its bands. Against 10 measured activation energies of H₂'s reaction with dangling bonds and of the H's loss, with zero-point terms, HSE06 was 0.35 eV off on average (16% of their size). That missed our marks, but beat predicting no change between like cases. The others' mean misses were: HISS 0.36 eV (17%), r²SCAN 0.39 eV (18%). At the Si and Ge of a channel, its barriers counted from H₂ in the gas were on average 0.33 eV too low (21%), and its energies to free an H atom 0.48 eV too high (18%). Some of the measured barriers count from H₂ dissolved in the oxide, which could move that first error by 0.1 eV (6%) either way. Those are all in Si, SiGe, SiC or SiO₂, and no other material's, passivant's or step's energy was checked. r²SCAN's anharmonic X–H stretches were on average 2.6% from 12 measured ones, some of them on free surfaces. That failed our check, as it did no better between like cases than predicting no change. Against 10 measured levels of dangling bonds at Si and SiC under SiO₂, HSE06 was 0.58 eV off on average (28% of the gap). That failed our check, as it did no better between like cases than predicting no change. On Si its +1/0 levels were on average 0.31 eV too low (28%), and its 0/−1 levels 0.13 eV too high (12%). On SiC those of a C adatom over a second-layer C, which may not be the measured centre, were 2.01 eV too high (62%). On the hollow site, which was tried afterwards, its +1/0 level was 0.43 eV too low (13%), and its 0/−1 level 0.92 eV too high (28%). Against 46 measured levels of main-group defects in bulk crystals, placed in the middle of such stacks' channels, HSE06 gave a value for 43, and was 0.13 eV off on average (7% of the gap). That missed our marks, but beat predicting no change between like cases. Against 24 measured levels of transition metals placed likewise, HSE06 was 0.18 eV off on average (13% of the gap). That passed our check. Against 9 measured levels in insulators, which are less surely assigned, HSE06 gave a value for 7, and was 0.54 eV off on average (8% of the insulator's calculated gap), mostly too low. That missed our marks, but beat predicting no change between like cases. Against 36 measured valence offsets at insulators, HSE06 was 0.73 eV off on average (36% of their size), mostly too low. That missed our marks, but beat predicting no change between like cases. HSE06's isotropic hyperfine couplings were a median of 22% from 9 measured ones. That missed our marks, but beat predicting no change between like cases. For Si₃N₄ on the polar faces of Al₀.₂₅Ga₀.₇₅N, the HSE06 barrier for holes from Al₀.₂₅Ga₀.₇₅N into amorphous Si₃N₄, at its (0001) face, is 0.83 eV (19% of the latter layer's calculated gap) under one laboratory's measurement. For Si₃N₄ on the polar faces of Al₀.₂₅Ga₀.₇₅N, the HSE06 barrier for electrons from Al₀.₂₅Ga₀.₇₅N into amorphous Si₃N₄, at its (0001) face, is 0.70 eV (94%) over one laboratory's measurement. At the nitride's K centre (a dangling bond on Si with three N behind it), HSE06 had the neutral's spin on that Si, as measured, at 6 of 6 sites, and the measured negative U at 2 of 6 sites (with no value at 1). The mean of its two levels was 1.22 eV too low (27% of the gap). This is no independent check. "}], "members": [{"member": "0%: a dangling bond on N, backed by two Si, with GaN", "note": "The stack was built round an H atom at this site, so a larger passivant may have less room than one that was there as the insulator grew. In HSE06's charge −1 the passivant has left the defect's own atoms, and bonds to Si205. In HSE06's charge −2 the passivant has left the defect's own atoms, and bonds to Si205. With the passivant: In HSE06's charge −1 and −2 every held start rebonded, so that the defect left the site at which it was made, or spread into the glass. A level to a charge that stayed includes that rearrangement, which needn't be undone when the carrier returns. With the passivant: In r²SCAN charge 0 lies 2.55 eV lower, by its relaxation alone, once the defect has moved to a site nearby, which isn't counted here.", "HSE06": 2.65, "HISS": 3.17, "TASK": 2.27, "r²SCAN": 2.18}, {"member": "25%: a dangling bond on N, backed by two Si, with Al₀.₂₅Ga₀.₇₅N", "note": "The stack was built round an H atom at this site, so a larger passivant may have less room than one that was there as the insulator grew. In HSE06's charge −1 the passivant has left the defect's own atoms, and bonds to Si205. In HSE06's charge −2 the passivant has left the defect's own atoms, and bonds to Si205. With the passivant: In HSE06's charge −1 and −2 every held start rebonded, so that the defect left the site at which it was made, or spread into the glass. A level to a charge that stayed includes that rearrangement, which needn't be undone when the carrier returns. With the passivant: In r²SCAN charge 0 lies 1.23 eV lower, by its relaxation alone, once the defect has moved to a site nearby, which isn't counted here.", "HSE06": 2.81, "HISS": 3.35, "TASK": 2.44, "r²SCAN": 2.34}], "agreement": {"margin": 0.05, "HISS against HSE06": {"on_each_member's_sign": {"agree": 2, "disagree": 0}, "on_each_pair's_order": {"agree": 1, "disagree": 0}, "mean_difference": 0.53, "mean_absolute_difference_as_percent_of_the_mean_size": 19.4, "mean_absolute_difference_in_changes_between_members_as_percent_of_their_mean_size": 12.5}, "TASK against HSE06": {"on_each_member's_sign": {"agree": 2, "disagree": 0}, "on_each_pair's_order": {"agree": 1, "disagree": 0}, "mean_difference": -0.375, "mean_absolute_difference_as_percent_of_the_mean_size": 13.7, "mean_absolute_difference_in_changes_between_members_as_percent_of_their_mean_size": 6.2}, "r²SCAN against HSE06": {"on_each_member's_sign": {"agree": 2, "disagree": 0}, "on_each_pair's_order": {"agree": 1, "disagree": 0}, "mean_difference": -0.47, "mean_absolute_difference_as_percent_of_the_mean_size": 17.2, "mean_absolute_difference_in_changes_between_members_as_percent_of_their_mean_size": 0.0}}}]}